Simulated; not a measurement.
{"material": "amorphous Mo₆₀W₄₀", "nominal_atomic_percent": {"Mo": 60.0, "W": 40.0}, "how_its_cells_were_made": "The learned potential PET-MAD-S 1.6 cooled 6 melts of about 100 atoms (starting temperature 2500 to 2600 K) at 20 to 180 K/ps, with its pressure corrected to DFT's, to 45% of their starting temperature, and then to 300 K in a few ps. VASP, in r²SCAN at one k-point, without spin, then relaxed each glass's atoms and volume at 0 K. So fast a quench leaves more disorder than a real glass has, and the composition may really crystallise or unmix.", "cell": "Number 3 of 4. One cell's values scatter about the glass's.", "atoms_in_the_cell": {"Mo": 60, "W": 40}, "structure": {"method": "A learned potential's quench, relaxed in r²SCAN by VASP.", "cubic_cell_side_angstrom": 11.76, "positions_angstrom": {"Mo": [[8.1, 0.26, 6.32], [3.33, 3.17, 5.62], [1.11, 7.42, 2.8], [8.13, 7.41, 2.09], [1.65, 1.87, 7.32], [3.72, 7.64, 1.85], [7.09, 5.62, 6.92], [3.38, 6.53, 10.93], [10.71, 7.07, 10.39], [8.71, 8.58, 11.28], [7.74, 10.88, 9.15], [2.02, 5.49, 1.4], [5.09, 2.37, 10.57], [5.42, 3.69, 7.67], [6.97, 2.73, 3.18], [5.46, 6.21, 9.15], [10.92, 8.73, 1.14], [5.81, 1.32, 5.63], [3.1, 4.15, 8.88], [8.9, 10.0, 2.25], [10.09, 11.23, 7.68], [2.38, 9.6, 4.05], [2.44, 6.76, 8.27], [11.53, 9.94, 10.64], [5.83, 0.81, 1.23], [0.9, 9.15, 8.35], [5.33, 10.62, 7.62], [4.12, 1.52, 7.77], [0.18, 0.36, 9.18], [6.08, 8.79, 2.78], [10.71, 4.73, 5.7], [7.11, 11.63, 3.62], [10.01, 4.51, 8.15], [0.75, 7.27, 5.51], [0.89, 5.41, 10.23], [6.58, 8.59, 9.59], [4.38, 9.8, 0.29], [4.03, 5.18, 3.29], [4.31, 10.86, 2.84], [1.78, 5.07, 4.51], [0.65, 11.31, 6.12], [11.08, 2.08, 2.45], [7.85, 6.06, 11.45], [10.07, 7.22, 3.77], [6.65, 7.15, 4.8], [1.41, 7.89, 11.57], [6.4, 5.5, 2.21], [5.2, 4.88, 11.42], [4.7, 3.26, 1.61], [11.34, 4.75, 3.22], [7.67, 9.08, 7.01], [3.36, 0.78, 0.84], [0.12, 3.8, 0.57], [8.56, 1.04, 1.87], [1.04, 4.47, 7.2], [3.98, 5.68, 6.37], [2.96, 9.01, 6.58], [10.11, 1.91, 11.59], [8.36, 5.07, 4.27], [5.68, 9.96, 5.18]], "W": [[5.24, 7.87, 7.1], [2.71, 11.11, 8.17], [11.47, 6.79, 7.86], [5.8, 4.19, 4.94], [3.28, 0.04, 5.54], [5.79, 7.58, 0.13], [9.23, 1.8, 8.95], [0.22, 2.95, 9.55], [10.75, 9.15, 6.19], [3.81, 8.77, 9.48], [10.89, 6.19, 1.0], [7.48, 1.12, 10.9], [11.07, 11.38, 1.57], [1.75, 10.04, 1.47], [7.99, 3.06, 6.51], [11.46, 9.6, 3.71], [2.64, 3.53, 11.5], [9.4, 2.53, 4.37], [5.01, 11.52, 10.15], [10.73, 2.04, 6.83], [1.99, 2.91, 2.52], [2.23, 10.59, 10.7], [9.16, 4.2, 1.85], [8.42, 9.34, 4.6], [9.27, 7.0, 6.33], [0.93, 1.11, 0.21], [2.62, 1.46, 9.91], [4.15, 1.69, 3.6], [7.42, 3.95, 9.39], [1.42, 0.26, 3.26], [9.45, 11.16, 11.16], [6.97, 10.31, 0.49], [8.45, 6.59, 8.91], [9.68, 4.38, 10.76], [6.6, 1.38, 8.32], [10.22, 0.03, 4.41], [3.75, 7.5, 4.49], [7.23, 3.37, 0.4], [9.7, 8.9, 8.73], [0.58, 2.35, 4.83]]}}, "density": {"method": "The volume that VASP's r²SCAN gave after the learned potential's quench.", "known_error": "Against 31 measured amorphous metals it was 3% high on average, and its root-mean-square error in a change was 9%.", "g_per_cm3": 13.4}, "resistivity": {"method": "Calculated by the Kubo–Greenwood formula, in r²SCAN without spin, by our plane-wave PAW DFT code, at 500 eV on a shifted 3×3×3 mesh. The formula's delta function is broadened to a half-width of 0.1 eV at 1/e of its height. The conductivity is averaged over the axes. The structure is VASP's relaxed one, with no thermal motion, so the temperature enters only by the Fermi function. Spin–orbit coupling, localisation beyond the cell, and a real sample's impurities, voids and surfaces are left out.", "known_error": "It narrowly missed our bar on 93 measured amorphous metals with under 40% of Mn, Fe and Co. It was about 10% low on average, and the root-mean-square error of the logarithm was 26% (32% among films), against 53% for one constant. By a split made afterwards, the 71 that are based on transition metals give 21% against 28%, with 83% of clearly different pairs in the right order, where our bar is 85%. All ten that measure over 300 µΩ cm came out at 0.4 to 0.7 of that. Only one of the 93 held nitrogen, and none was a boride or phosphide of an early transition metal.", "at_300_k_microohm_cm": 113.0, "at_other_broadenings_microohm_cm": {"0.05 eV": 120.0, "0.2 eV": 110.0, "0.4 eV": 108.0}, "notes_on_the_results": {"cautions": ["Among the checked alloys that were calculated at 100 to 200 µΩ cm, one constant did as well as this method (22%), so a small difference from another such alloy may not be real."]}}, "density_of_states": {"method": "Our sums over the same levels, in r²SCAN without spin, by our plane-wave PAW DFT code, each broadened by exp(−x²/s²) with s = 0.15 eV, and counting both spins.", "known_error": "It wasn't checked against measurements. A measured Sommerfeld coefficient is larger than the bare one, by the electrons' coupling to vibrations and spins.", "at_the_fermi_level_per_ev_and_atom": 0.78}, "run_times": ["r²SCAN ground state and Kubo–Greenwood sums in our DFT code (100 atoms): 341 s on 16 vCPUs (AMD EPYC)."]}